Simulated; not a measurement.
{"material": "amorphous Ta₀.₇Al₀.₃O₁.₈₉N₀.₂₁ on 4H-SiC", "family": "amorphous insulators on GaN and silicon carbide", "design": {"channel": "4H-SiC", "host": "Ta", "guest": "Al", "share": 0.3, "nitrogen": 0.1}, "what": "one cell of amorphous Ta₀.₇Al₀.₃O₁.₈₉N₀.₂₁", "formula": "Al10Ta23N7O62", "method": "Quenched from the melt with the learned potential PET-MAD, which also gave the vibrations, and relaxed with its cell in r²SCAN (our DFT code). The gap with vibrations is from one snapshot, so its difference from the gap at rest is noisy. A gap is at Γ. It passes over one filled level for every 20 anions, and up to as many empty ones that are spread over fewer than ten atoms. The optical permittivity is from r²SCAN in VASP.", "check_against_measurements": {"summary": "Barriers for holes were compared with 18 photoemission values from three groups, mostly of simple oxides on GaN. A change of insulator within one group's values was 0.63 eV off, against 1.03 eV for predicting no change, but among the metal oxides alone it was hardly better than predicting no change. Barriers for electrons failed the same check (1.6 eV off, no better than no change), and oxynitrides, the interface's own dipole and the other properties are unchecked.", "properties": {"barrier for holes": {"bar": "missed, with an error in a change of 0.63 eV, where 0.5 was allowed and predicting no change gives 1.03", "least_change_taken_as_resolved": "0.65 eV"}}, "failed": {"barrier for electrons": "an error in a change of 1.63 eV, against a bar of 0.50 and 1.60 for predicting no change"}}, "known_limit": "Against 12 measured cases on GaN and SiC, ten of this method's conduction edges were within about 0.8 eV, as often high as low. MgO's was about 3 eV too low, and that of an oxide of Al and Ti 1.5 eV too high. So a change in the barrier for electrons between insulators was no better than predicting none.", "caveats": ["By our own rule, a cell is partly crystallised if its cations' strongest Bragg peak is over half a perfect crystal's. Glassy ones have 0.15 to 0.4 of it, and some lie between.", "The hybrid's gaps of these glasses can miss those of real films by about 2 eV either way. Silica's is 9.9 eV against a measured 8.9 (Afanas'ev and Stesmans, 2000), and MgO's barriers on GaN are 2.3 eV for holes and 0.1 for electrons, against a measured 1.2 and 2.8 (Supardan and colleagues, 2019)."], "quench_ps": 13.8, "partly_crystallised": false, "density_g_cm3": 6.307, "optical_permittivity_zz": 3.79, "gap_ev": {"r2scan": 3.559, "hse06": 4.483, "dielectric_dependent_pbe0": 5.361, "dielectric_dependent_pbe0_with_vibrations": 5.247}, "cations": {"Al": {"anions_around": 4.2, "median_bond_angstrom": 1.773}, "Ta": {"anions_around": 5.522, "median_bond_angstrom": 1.974}}, "largest_force_left_ev_angstrom": 0.027, "structure_from_learned_potential": {"lattice_angstrom": [[11.329, 0.0, 0.0], [0.0, 11.329, 0.0], [0.0, 0.0, 11.329]], "sites_fractional": [["O", 0.5639, 0.6534, 0.6494], ["O", 0.5133, 0.8355, 0.1101], ["O", 0.144, 0.0141, 0.2229], ["O", 0.8398, 0.1878, 0.9654], ["Ta", 0.9652, 0.2084, 0.8621], ["Ta", 0.4381, 0.2225, 0.9988], ["N", 0.735, 0.7263, 0.2208], ["Ta", 0.3302, 0.5209, 0.8692], ["O", 0.2191, 0.2488, 0.2192], ["O", 0.0351, 0.2889, 0.7233], ["Al", 0.0726, 0.6764, 0.3274], ["O", 0.3277, 0.6185, 0.7378], ["Ta", 0.0782, 0.4454, 0.7612], ["O", 0.2059, 0.6063, 0.3702], ["O", 0.893, 0.5324, 0.0972], ["Al", 0.7009, 0.1314, 0.0263], ["Ta", 0.2049, 0.9979, 0.9016], ["Ta", 0.082, 0.8615, 0.1587], ["N", 0.5973, 0.0728, 0.7552], ["Ta", 0.6005, 0.2466, 0.7719], ["O", 0.5476, 0.0884, 0.0803], ["O", 0.7349, 0.9839, 0.9875], ["O", 0.3885, 0.8409, 0.6504], ["Al", 0.5296, 0.4975, 0.2687], ["O", 0.6006, 0.9733, 0.301], ["O", 0.195, 0.8892, 0.0269], ["O", 0.3742, 0.4771, 0.256], ["O", 0.6071, 0.2411, 0.9507], ["N", 0.0512, 0.8407, 0.3387], ["N", 0.8197, 0.8853, 0.7583], ["O", 0.493, 0.6511, 0.2834], ["N", 0.5221, 0.3338, 0.6343], ["O", 0.6054, 0.6254, 0.0062], ["Al", 0.4137, 0.6903, 0.6341], ["N", 0.0399, 0.7595, 0.6494], ["O", 0.4297, 0.2353, 0.8239], ["O", 0.8949, 0.1005, 0.7465], ["O", 0.3672, 0.6166, 0.507], ["O", 0.9885, 0.9848, 0.5525], ["N", 0.3519, 0.3754, 0.9992], ["Ta", 0.4475, 0.9893, 0.6873], ["Ta", 0.2799, 0.3874, 0.1554], ["Al", 0.3543, 0.9666, 0.4031], ["Al", 0.2403, 0.5203, 0.5044], ["O", 0.3054, 0.1097, 0.0292], ["O", 0.3582, 0.8252, 0.3475], ["O", 0.9748, 0.6113, 0.4268], ["Ta", 0.6522, 0.3346, 0.4956], ["O", 0.1585, 0.9742, 0.7406], ["Ta", 0.5048, 0.7446, 0.9757], ["Ta", 0.8529, 0.8815, 0.9463], ["O", 0.5717, 0.8079, 0.8394], ["O", 0.3617, 0.9857, 0.8393], ["O", 0.9521, 0.1092, 0.3342], ["O", 0.1588, 0.5327, 0.8804], ["O", 0.8011, 0.3151, 0.4008], ["O", 0.803, 0.705, 0.5926], ["O", 0.2605, 0.383, 0.7552], ["Ta", 0.5924, 0.7921, 0.2677], ["Al", 0.6144, 0.9444, 0.4675], ["O", 0.5887, 0.2036, 0.3879], ["O", 0.7102, 0.3735, 0.8031], ["O", 0.0878, 0.6976, 0.1719], ["Al", 0.3538, 0.6736, 0.3604], ["O", 0.8096, 0.7327, 0.9838], ["O", 0.3506, 0.1265, 0.6403], ["O", 0.0133, 0.9117, 0.8839], ["O", 0.9454, 0.3121, 0.1746], ["Al", 0.997, 0.4242, 0.0737], ["Ta", 0.9557, 0.6311, 0.59], ["O", 0.7166, 0.4638, 0.5839], ["O", 0.2929, 0.3722, 0.518], ["O", 0.7183, 0.2162, 0.6346], ["O", 0.364, 0.6542, 0.9716], ["O", 0.4706, 0.0014, 0.5026], ["O", 0.7265, 0.6228, 0.7999], ["Ta", 0.6962, 0.7655, 0.7074], ["O", 0.616, 0.7953, 0.43], ["O", 0.9988, 0.37, 0.9239], ["Ta", 0.8552, 0.2265, 0.2749], ["O", 0.5677, 0.4349, 0.4026], ["Ta", 0.0043, 0.9094, 0.7047], ["O", 0.1203, 0.5208, 0.6052], ["O", 0.7442, 0.0239, 0.5058], ["O", 0.1381, 0.46, 0.125], ["O", 0.7244, 0.1695, 0.1851], ["O", 0.4553, 0.2641, 0.1717], ["Ta", 0.3565, 0.2933, 0.6485], ["Ta", 0.5418, 0.1279, 0.2476], ["Ta", 0.747, 0.0446, 0.6685], ["Ta", 0.063, 0.9922, 0.4021], ["O", 0.6546, 0.4872, 0.1797], ["Al", 0.2602, 0.1066, 0.1842], ["O", 0.6168, 0.9005, 0.6318], ["O", 0.9369, 0.5242, 0.7242], ["O", 0.939, 0.9064, 0.0987], ["O", 0.0984, 0.1311, 0.9214], ["O", 0.4944, 0.4855, 0.8209], ["Ta", 0.6371, 0.506, 0.7291], ["O", 0.2163, 0.0149, 0.4523], ["Ta", 0.7484, 0.607, 0.1066], ["O", 0.3815, 0.0652, 0.2781]]}, "structure_after_r2scan": {"lattice_angstrom": [[11.025, 0.12, 0.143], [0.12, 11.596, 0.215], [0.143, 0.215, 11.379]], "sites_fractional": [["O", 0.5712, 0.6568, 0.6581], ["O", 0.4981, 0.8321, 0.1141], ["O", 0.1418, 0.0103, 0.2233], ["O", 0.843, 0.1884, 0.971], ["Ta", 0.9618, 0.2094, 0.8554], ["Ta", 0.4349, 0.2158, 0.9942], ["N", 0.7322, 0.7294, 0.2165], ["Ta", 0.3277, 0.5185, 0.8751], ["O", 0.2098, 0.2456, 0.2191], ["O", 0.0334, 0.2957, 0.7187], ["Al", 0.0734, 0.6806, 0.3331], ["O", 0.3307, 0.6229, 0.7478], ["Ta", 0.0771, 0.4446, 0.765], ["O", 0.2129, 0.6131, 0.3763], ["O", 0.897, 0.5382, 0.0819], ["Al", 0.7015, 0.1308, 0.0276], ["Ta", 0.2004, 0.9925, 0.8967], ["Ta", 0.0855, 0.862, 0.1603], ["N", 0.598, 0.0695, 0.7453], ["Ta", 0.6035, 0.2409, 0.7626], ["O", 0.5463, 0.0907, 0.0834], ["O", 0.7358, 0.9887, 0.9846], ["O", 0.3902, 0.8423, 0.6542], ["Al", 0.5286, 0.5048, 0.2699], ["O", 0.6, 0.9729, 0.3003], ["O", 0.202, 0.8867, 0.0282], ["O", 0.3782, 0.4708, 0.246], ["O", 0.6076, 0.2314, 0.9396], ["N", 0.0492, 0.8409, 0.3434], ["N", 0.8247, 0.8875, 0.7589], ["O", 0.4892, 0.6534, 0.2879], ["N", 0.5194, 0.3255, 0.629], ["O", 0.6015, 0.627, 0.01], ["Al", 0.417, 0.6944, 0.6413], ["N", 0.0538, 0.7601, 0.646], ["O", 0.426, 0.2316, 0.8205], ["O", 0.8911, 0.1035, 0.7512], ["O", 0.3714, 0.6226, 0.5172], ["O", 0.9767, 0.9847, 0.5551], ["N", 0.3514, 0.3702, 0.9953], ["Ta", 0.4474, 0.9886, 0.6843], ["Ta", 0.2838, 0.3794, 0.1564], ["Al", 0.3521, 0.9701, 0.4056], ["Al", 0.2475, 0.5237, 0.5087], ["O", 0.3016, 0.1079, 0.0301], ["O", 0.3637, 0.8329, 0.3526], ["O", 0.9733, 0.6131, 0.432], ["Ta", 0.6525, 0.3379, 0.4928], ["O", 0.1664, 0.9715, 0.7331], ["Ta", 0.493, 0.7428, 0.9838], ["Ta", 0.8557, 0.8859, 0.9448], ["O", 0.5676, 0.8061, 0.8471], ["O", 0.3644, 0.9846, 0.8405], ["O", 0.9483, 0.1097, 0.3297], ["O", 0.1534, 0.5303, 0.8834], ["O", 0.8024, 0.3173, 0.3948], ["O", 0.8071, 0.7097, 0.6037], ["O", 0.2603, 0.3876, 0.7561], ["Ta", 0.5873, 0.7961, 0.2686], ["Al", 0.6165, 0.9377, 0.4668], ["O", 0.5866, 0.2088, 0.384], ["O", 0.7173, 0.3622, 0.7914], ["O", 0.0895, 0.7021, 0.1788], ["Al", 0.3558, 0.6864, 0.3736], ["O", 0.8053, 0.7414, 0.979], ["O", 0.3453, 0.1263, 0.6406], ["O", 0.0241, 0.9061, 0.881], ["O", 0.9421, 0.3158, 0.1667], ["Al", 0.9999, 0.4254, 0.066], ["Ta", 0.9641, 0.6361, 0.5938], ["O", 0.7127, 0.4625, 0.579], ["O", 0.2933, 0.3761, 0.5203], ["O", 0.723, 0.2122, 0.6249], ["O", 0.3595, 0.6426, 0.9795], ["O", 0.4698, 0.0007, 0.5019], ["O", 0.7287, 0.6166, 0.8085], ["Ta", 0.6983, 0.7645, 0.7228], ["O", 0.612, 0.7935, 0.43], ["O", 0.0008, 0.3663, 0.921], ["Ta", 0.8527, 0.2297, 0.2696], ["O", 0.5619, 0.437, 0.4029], ["Ta", 0.0136, 0.9039, 0.701], ["O", 0.1239, 0.5267, 0.6095], ["O", 0.7432, 0.0212, 0.4984], ["O", 0.1408, 0.4575, 0.1217], ["O", 0.7217, 0.1707, 0.1837], ["O", 0.4465, 0.2578, 0.1679], ["Ta", 0.3512, 0.2893, 0.6504], ["Ta", 0.5407, 0.1306, 0.2516], ["Ta", 0.7524, 0.0399, 0.6596], ["Ta", 0.0554, 0.9897, 0.4007], ["O", 0.6606, 0.4936, 0.1838], ["Al", 0.2552, 0.1078, 0.1841], ["O", 0.6214, 0.8963, 0.6329], ["O", 0.9337, 0.5289, 0.7262], ["O", 0.9406, 0.9053, 0.0959], ["O", 0.0994, 0.1281, 0.9101], ["O", 0.4988, 0.479, 0.8174], ["Ta", 0.6463, 0.5046, 0.7318], ["O", 0.2081, 0.0113, 0.4557], ["Ta", 0.7491, 0.6131, 0.1049], ["O", 0.3764, 0.0676, 0.2812]]}, "run_times": ["r²SCAN and HSE06 on the channel's crystal in our DFT code (8 atoms): 8 s on 16 vCPUs (Intel Xeon).", "melt, quench and vibrations of the glass with PET-MAD, 6 runs (102 atoms): 2,187 to 3,170 s each on 4 vCPUs (AMD EPYC).", "r²SCAN relaxation of the glass in our DFT code, 6 runs (102 atoms): 123 to 400 s each on 16 vCPUs (AMD EPYC, Intel Xeon).", "levels of the glass in our DFT code, once with HSE06 and twice with dielectric-dependent PBE0, 6 runs (102 atoms): 228 to 389 s each on 16 vCPUs (AMD EPYC, Intel Xeon).", "melt and quench of the insulator on the channel with PET-MAD, 10 runs (272 atoms): 1,093 to 1,656 s each on 16 vCPUs (AMD EPYC, Intel Xeon).", "r²SCAN relaxation of the stack in our DFT code, 10 runs (368 atoms): 179 to 360 s each on 16 vCPUs (AMD EPYC, Intel Xeon)."]}